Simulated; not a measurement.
{"formula": "AuRhCl4", "space_group": "C2/c", "property": "band gap", "method": {"name": "HSE06, without phonons or spin–orbit coupling, but for the values that name the coupling", "program": "dft", "known_error": "In our tests on 13 compounds of Ru, Rh or Os without moments, to which it gave under 2.3 eV, HSE06's gap was always wider than the measured one, by 0.35 eV on average."}, "notes": ["If this gap lies between the filled and the empty d levels of Rh, excitations within that shell can absorb light far below it.", "HSE06's band edges were sought on its k-mesh, at points where the ground state's bands lie at or near their edges, and where its own levels pointed to a narrower gap. So a place that symmetry doesn't fix is usually taken from those bands, and is only rough.", "The change that spin–orbit coupling makes to the gap is from HSE06 made self-consistent with it.", "Coordinates of k are in the reciprocal axes of the conventional cell."], "values": {"band_gap_eV": 3.14, "gap_type": "indirect", "valence_top_at": "near k = (0.41, 0.85, 0.11)", "conduction_bottom_at": "near k = (0.35, 1, 0.46)", "least_direct_gap_eV": 3.25, "least_direct_gap_at": "near k = (0.25, 1, 0.25)", "band_gap_with_spin_orbit_eV": 3.0, "least_direct_gap_with_spin_orbit_eV": 3.09}, "structure": {"cell": {"a": 6.615, "b": 16.237, "c": 5.986, "beta": 89.98}, "sites": [["Au", "4e", 0, 0.1559, 0.25], ["Rh", "4e", 0, 0.5526, 0.25], ["Cl", "8f", 0.2006, 0.4517, 0.0728], ["Cl", "8f", 0.1927, 0.3434, 0.5821]], "relaxed_in": "r²SCAN+rVV10", "starting_structure": "a calculated one from the Alexandria database"}, "ground_state": {"method": "r²SCAN+rVV10", "program": "dft", "energy_above_hull_meV_per_atom": 70, "band_gap_eV": 1.98, "band_gap_with_spin_orbit_eV": 1.93, "magnetic_order": "none"}, "run_times": {"this_property": ["HSE06 single point with band energies, 2 runs (12 atoms): 12 s (32 k-points, bands at 8 k-points) and 22 s (12 k-points, bands at 5 k-points) on 16 vCPUs.", "HSE06+SOC single point with band energies (12 atoms, 12 k-points, bands at 5 k-points): 46 s on 16 vCPUs (AMD EPYC).", "Together these used 21 vCPU-minutes."]}}